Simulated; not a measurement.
{"film": "amorphous In–Ga oxide (In:Ga = 1:1)", "defect": "one added H", "series": "Added H atoms in amorphous In–Ga oxide (In:Ga = 1:1), from site to site", "method": "Plane-wave PAW DFT in our DFT code, at the one k-point (¼, ¼, ¼) and at the film's own fixed lattice. r²SCAN found the structures, with the middle of a smooth cutoff at 330 eV in the searches and then at 540 eV. HSE06, DD-PBE0 and HISS are single points at those structures, at 510 eV. DD-PBE0 has 1/ε∞ = 0.275 of exact exchange, by the film's calculated ε∞, and HISS is a double range-separated hybrid. An even number of electrons was relaxed without spin, and then tested for a lower magnetic state in r²SCAN, but in the hybrids only at saddles with a narrow gap. \"HSE06, relaxed\" is no single point, but has each structure converged again in HSE06. At each charge DFT relaxed starting structures about the site, and for a full shell that stayed there a learned potential proposed more. The lowest form at the site was taken, which needn't be the lowest in the cell. Where hops were searched, it then settled, step by step, into any lower minimum that it reaches with its electrons kept, either over less than 0.2 eV or, if that minimum is no hop away, by a way no higher than its lowest hop. Values are for the settled form unless they say otherwise. H was searched throughout one sphere, of radius 3.5 Å about an O, so its forms lie at different places. At +1 it's a hydroxyl. At −1 it was searched as H⁻ on metal, and separately as a hydroxyl beside two electrons that metals trap within 4.2 Å of the H, and a level takes the lower of those in each method unless it says otherwise. That second search mostly began by drawing two metals together as the O between them made way. It had no learned potential, hops or settling, so how fast its form arises is unknown, and charge 0 wasn't started from it. A hop moves an O or H by over 1.5 Å to another site, or changes what an H is bonded to. It keeps any trapped electrons at every minimum and saddle on its way, and in r²SCAN has a barrier back of at least 0.15 eV. Its barrier is r²SCAN's highest saddle over the start, with no zero-point energy or correction for images. Where it has several, those within 0.1 eV of that one were tested too, and some lower ones, as where its prefactor is large. Its rate adds the waiting time over any of them that lengthens the wait by a quarter or more in some method. An untested one may still be the slowest. A rate is along that one way, and counts no time in any minimum but the start. A hop's end may fall further. A single hop may be undone, so these aren't the activation energies of diffusion. Climbing-image nudged elastic bands (NEBs) ran towards the likeliest neighbouring minima. A saddle was sought at each hump, and any that converged was relaxed down both sides, until saddles, or NEBs with no hump, joined the two ends, or a few rounds had run. The lowest hops found are given, with each sort of end in turn. Rates are from harmonic transition-state theory with quantum modes and no thermal expansion, times Skodje and Truhlar's tunnelling factor for a parabolic barrier. A prefactor is one saddle's rate divided by exp(−barrier/kT), so it includes the zero-point energy, which the barrier leaves out. Every method's rate has r²SCAN's prefactor, in which any other mode within 15 cm⁻¹ of zero counts as 15. The modes are the whole cell's, at the lower cutoff. Structures and charges are r²SCAN's. In, Ga and Zn count as bonded to O within 2.65, 2.35 and 2.5 Å, and to H within 2.45, 2.2 and 2.25. A bond to O is broken or made if it passes that by 0.15 Å on both sides. Coordinates are in Å from the O, the vacant site, the H or the middle of two H.", "film's_making": "The film is modelled by 8 cubic, periodic and stoichiometric cells of 180 atoms, with no surface and no hydrogen of their own. A learned potential cooled each from a melt, at 10 K/ps from 1,900 to 700 K, at no pressure. r²SCAN relaxed the cells to zero pressure, though a cube keeps a shear stress of about 1 GPa, and aged them: it put a vacancy (neutral, and +2) or a proton at each O, or a hydride beside each metal atom, relaxed, undid that and relaxed again, and kept any form that was over 0.04 eV lower with no O–O or metal–metal bond. A wider search can still find lower ones. A sputtered or ALD film isn't made so, and its structure may differ.", "known_errors": "At 34 sites r²SCAN's search was repeated with twice the effort and another seed. Of their 50 lowest barriers, 37 stayed within 0.05 eV. The rest moved by a median of 24%, and three several-fold, mostly as the defect began in another form. At the full cutoff and with opposite finite differences, 12 hops' r²SCAN prefactors moved by 0.08 of a decade (root mean square; 20%), but the harmonic approximation itself wasn't tested. Converged again in cells eight times as large, in r²SCAN at the lower cutoff, 61 barriers moved by 0.10 eV (root mean square; 12% of their mean), and most where the defect rearranges the film widely. Nine more had saddles whose filled level lay over r²SCAN's conduction edge or within 0.3 eV of it, and at least four of those ionised. Even with their electrons kept at the defect, the nine fell by 25% on average (17% in HSE06 at those structures), and two by over 75%. At the same structures, 31 r²SCAN barriers differed in VASP by 0.05 eV (root mean square; 6%). Against the RPA at the same structures, 36 barriers of defects with H were on average 12% lower in r²SCAN, and 7 to 8% in HSE06 and DD-PBE0, while HISS's scattered by 12%. For 24 of bare vacancies, the root mean square difference was 5% in HSE06 and DD-PBE0, 10% in r²SCAN and 14% in HISS. ", "lab_check": "We found no measurement of single hops in a film, or of H⁻'s, so only H⁺'s long-range diffusion was tested. For H⁺ in crystalline In₂O₃, HSE06's diffusivity at 450 °C was 6 times the measured one, within our bar of 30 times, but its activation energy was 44% (0.21 eV) too high, which misses our bar of 25%. In amorphous InGaZnO₄, HSE06's diffusivity (a geometric mean of eight cells) was off from four measured ones by a factor of 12 (from the logarithms' root mean square), within the bar of 30, being about 12 times too low at 100 °C and 19 times too high at 400. Its activation energy was 54% (0.44 eV) over the slope through those four, which misses the bar of 25%, and the other methods' were 46 to 68% over. The search was widened after the first comparison, in which HSE06 had a factor of 14 and 61%. The four are from one study, by way of a later paper's figure, of films rich in H whose ratio we took to be 1:1:1, and don't lie on one line: deuterium's slope up to 200 °C is 0.89 eV, and H's from 300 °C is 1.29. In crystalline ZnO, where we set no bar as measured slopes disagree, HSE06's diffusivity at 300 °C was about 85 times two measured ones, which traps may lower. Models of films' anneals and transistors' drift that were built on like calculations have missed their tests against measurements.", "cell": {"atoms": "In36 Ga36 O108", "side_Å": 13.16, "film's_density_g/cm³": 6.02}, "site": "cell 8, site 135, an O that was chosen at random, apart from its cell's others", "charges": [{"charge": "+1", "start": {"hydrogen_is": "a hydroxyl", "hydrogen": [{"nearest_O_Å": 1.014, "next_O_Å": 1.57, "between_those_O_Å": 2.56, "nearest_O's_metals": "Ga at 1.87 Å (4 O), Ga at 1.88 Å (4 O)", "Bader_charge_e": 0.64}]}, "search": "53 relaxations at neighbouring places, 75 NEBs and 92 saddles", "hops": [{"hop": "the proton moves to another O", "saddles_on_the_way": 1, "H_moves_Å": [2.94], "film's_change": {"furthest_move": "O by 0.36 Å"}, "saddle": {"its_unstable_mode_moves_most": "H", "hydrogen": [{"nearest_O_Å": 1.247, "next_O_Å": 1.27, "between_those_O_Å": 2.51, "nearest_O's_metals": "In at 2.21 Å (6 O), In at 2.25 Å (5 O), In at 2.29 Å (5 O)", "Bader_charge_e": 0.61}], "atoms_within_3.5_Å_of_the_moving_H_xyz": "H 0.00 0.00 0.00; O -0.77 0.36 -0.91; O 0.88 -0.34 0.85; Ga 1.94 -1.36 -0.26; In 0.97 1.55 -1.73; O 0.81 2.37 0.21; O 1.63 -0.49 -1.88; In -2.49 -0.54 0.13; O -1.33 -2.09 0.81; Ga -0.91 2.40 0.92; O -1.90 1.01 1.70; Ga 1.23 -0.11 2.68; Ga -0.41 -3.14 -0.40; O 1.47 -3.11 -0.19; In -1.92 0.38 -2.89", "imaginary_wavenumber_cm⁻¹": 1233}, "end": {"hydrogen_is": "a hydroxyl", "hydrogen": [{"nearest_O_Å": 0.979, "next_O_Å": 1.95, "between_those_O_Å": 2.6, "nearest_O's_metals": "In at 2.15 Å (5 O), In at 2.31 Å (5 O), In at 2.32 Å (6 O)", "Bader_charge_e": 0.61}]}, "end_over_the_start_eV": {"r²SCAN": 0.36, "HSE06": 0.39, "DD-PBE0": 0.39, "HISS": 0.4, "HSE06, relaxed": 0.38}, "barrier_eV": {"r²SCAN": 1.05, "HSE06": 1.13, "DD-PBE0": 1.13, "HISS": 1.15, "HSE06, relaxed": 1.1}, "barrier's_range_across_methods": {"eV": 0.1, "percent_of_their_mean": 9}, "zero-point_change_eV": -0.12, "rates": {"100 °C": {"prefactor_THz": 1100.0, "log10_of_the_rate_per_second": {"r²SCAN": 0.9, "HSE06": -0.2, "DD-PBE0": -0.3, "HISS": -0.5, "HSE06, relaxed": 0.2}, "range_in_decades": 1.3, "H's_rate_over_D's": 6.3}, "250 °C": {"prefactor_THz": 220.0, "log10_of_the_rate_per_second": {"r²SCAN": 4.2, "HSE06": 3.5, "DD-PBE0": 3.4, "HISS": 3.3, "HSE06, relaxed": 3.8}, "range_in_decades": 1.0, "H's_rate_over_D's": 3.1}, "400 °C": {"prefactor_THz": 120.0, "log10_of_the_rate_per_second": {"r²SCAN": 6.2, "HSE06": 5.6, "DD-PBE0": 5.6, "HISS": 5.5, "HSE06, relaxed": 5.8}, "range_in_decades": 0.7, "H's_rate_over_D's": 2.3}}}, {"hop": "the proton moves to another O", "saddles_on_the_way": 2, "H_moves_Å": [4.47], "film's_change": {"furthest_move": "O by 0.44 Å"}, "saddle": {"its_unstable_mode_moves_most": "H", "hydrogen": [{"nearest_O_Å": 1.218, "next_O_Å": 1.25, "between_those_O_Å": 2.46, "nearest_O's_metals": "Ga at 1.86 Å (4 O), In at 2.17 Å (5 O)", "Bader_charge_e": 0.59}], "atoms_within_3.5_Å_of_the_moving_H_xyz": "H 0.00 0.00 0.00; O 0.90 0.82 0.06; O -0.94 -0.81 0.14; Ga -0.41 2.00 0.64; O 1.40 -1.64 -0.93; Ga -1.04 -0.71 1.99; Ga -0.42 -2.05 -1.09; In 2.14 -0.69 1.02; O -1.69 1.75 -0.71; O -0.92 1.14 2.20; O 0.69 -1.29 2.41; Ga 1.72 -0.25 -2.22; O 0.61 1.13 -2.75; O -0.78 -1.18 -2.69; In -1.58 0.83 -2.61", "imaginary_wavenumber_cm⁻¹": 843}, "end": {"hydrogen_is": "a hydroxyl", "hydrogen": [{"nearest_O_Å": 0.987, "next_O_Å": 1.7, "between_those_O_Å": 2.68, "nearest_O's_metals": "Ga at 1.90 Å (4 O), In at 2.30 Å (5 O), In at 2.57 Å (6 O)", "Bader_charge_e": 0.59}]}, "end_over_the_start_eV": {"r²SCAN": 0.81, "HSE06": 0.76, "DD-PBE0": 0.74, "HISS": 0.68, "HSE06, relaxed": 0.75}, "barrier_eV": {"r²SCAN": 1.2, "HSE06": 1.16, "DD-PBE0": 1.16, "HISS": 1.19, "HSE06, relaxed": 1.16}, "barrier's_range_across_methods": {"eV": 0.04, "percent_of_their_mean": 3}, "zero-point_change_eV": -0.07, "rates": {"100 °C": {"prefactor_THz": 67.0, "log10_of_the_rate_per_second": {"r²SCAN": -2.3, "HSE06": -1.9, "DD-PBE0": -1.9, "HISS": -2.2, "HSE06, relaxed": -1.8}, "range_in_decades": 0.5, "H's_rate_over_D's": 3.5}, "250 °C": {"prefactor_THz": 29.0, "log10_of_the_rate_per_second": {"r²SCAN": 1.9, "HSE06": 2.3, "DD-PBE0": 2.2, "HISS": 2.0, "HSE06, relaxed": 2.3}, "range_in_decades": 0.4, "H's_rate_over_D's": 2.4}, "400 °C": {"prefactor_THz": 19.0, "log10_of_the_rate_per_second": {"r²SCAN": 4.3, "HSE06": 4.6, "DD-PBE0": 4.6, "HISS": 4.4, "HSE06, relaxed": 4.6}, "range_in_decades": 0.3, "H's_rate_over_D's": 2.0}}}, {"hop": "the proton moves to another O", "saddles_on_the_way": 2, "at_the_highest": "H turns on its O", "H_moves_Å": [4.0], "film's_change": {"furthest_move": "O by 0.76 Å", "move_over_0.5_Å": "1 O and 2 Ga", "bonds_broken": "1 Ga–O", "bonds_made": "2 Ga–O"}, "saddle": {"its_unstable_mode_moves_most": "H", "hydrogen": [{"nearest_O_Å": 0.957, "next_O_Å": 2.3, "between_those_O_Å": 3.02, "nearest_O's_metals": "In at 2.10 Å (5 O), In at 2.15 Å (5 O)", "Bader_charge_e": 0.53}], "atoms_within_3.5_Å_of_the_moving_H_xyz": "H 0.00 0.00 0.00; O 0.91 -0.15 0.25; Ga -1.94 0.20 -0.92; O -1.83 -1.40 -0.02; In 0.89 0.63 2.25; O -0.82 1.02 -2.14; In 1.59 -1.72 -0.98; O -2.13 1.56 0.34; O -0.07 -1.55 -2.32; O 0.75 2.47 1.21; O -0.12 -1.00 3.00; Ga 0.21 -0.03 -3.28", "imaginary_wavenumber_cm⁻¹": 606}, "end": {"hydrogen_is": "a hydroxyl", "hydrogen": [{"nearest_O_Å": 0.979, "next_O_Å": 1.89, "between_those_O_Å": 2.54, "nearest_O's_metals": "In at 2.21 Å (6 O), In at 2.21 Å (5 O), Ga at 2.22 Å (5 O)", "Bader_charge_e": 0.6}]}, "end_over_the_start_eV": {"r²SCAN": 0.65, "HSE06": 0.64, "DD-PBE0": 0.64, "HISS": 0.69, "HSE06, relaxed": 0.64}, "barrier_eV": {"r²SCAN": 1.24, "HSE06": 1.22, "DD-PBE0": 1.22, "HISS": 1.24, "HSE06, relaxed": 1.22}, "barrier's_range_across_methods": {"eV": 0.02, "percent_of_their_mean": 2}, "zero-point_change_eV": 0.0, "rates": {"100 °C": {"prefactor_THz": 4.8, "log10_of_the_rate_per_second": {"r²SCAN": -4.1, "HSE06": -3.8, "DD-PBE0": -3.8, "HISS": -4.1, "HSE06, relaxed": -3.9}, "range_in_decades": 0.3, "H's_rate_over_D's": 1.3}, "250 °C": {"prefactor_THz": 5.5, "log10_of_the_rate_per_second": {"r²SCAN": 0.8, "HSE06": 1.0, "DD-PBE0": 1.0, "HISS": 0.8, "HSE06, relaxed": 0.9}, "range_in_decades": 0.2, "H's_rate_over_D's": 1.2}, "400 °C": {"prefactor_THz": 6.3, "log10_of_the_rate_per_second": {"r²SCAN": 3.5, "HSE06": 3.7, "DD-PBE0": 3.7, "HISS": 3.5, "HSE06, relaxed": 3.6}, "range_in_decades": 0.2, "H's_rate_over_D's": 1.2}}}], "notes": ["It also shifts to and from a neighbouring place, over less than 0.2 eV and with too low a barrier back to count as a hop."]}, {"charge": "−1", "start": {"hydrogen_is": "H on metal", "hydrogen": [{"nearest_O_Å": 2.39, "its_metals": "Ga at 1.77 Å (4 O), In at 2.14 Å (5 O), In at 2.30 Å (6 O)", "Bader_charge_e": -0.51}]}, "search": "22 relaxations at neighbouring places, 13 NEBs and 17 saddles", "ionising": "It can give electrons to the conduction band, as it becomes a hydroxyl. In r²SCAN the lowest such way found has its top 1.19 eV over the start. That is only an upper bound, and has no rate, since the band lies well over its true edge at this k-point.", "hops": [{"hop": "H moves among the metals", "saddles_on_the_way": 1, "H_moves_Å": [1.8], "film's_change": {"furthest_move": "O by 1.99 Å", "move_over_0.5_Å": "2 O", "bonds_broken": "1 In–O and 1 Ga–O", "bonds_made": "1 In–O and 3 Ga–O"}, "saddle": {"its_unstable_mode_moves_most": "O", "hydrogen": [{"nearest_O_Å": 2.408, "its_metals": "In at 1.74 Å (4 O), In at 2.15 Å (6 O)", "Bader_charge_e": -0.39}], "moving_O's_metals": "Ga at 1.77 Å (5 O), In at 2.01 Å (5 O)", "atoms_within_3.5_Å_of_the_moving_O_xyz": "O 0.00 0.00 0.00; Ga 1.02 1.06 0.98; In -1.20 -1.50 0.60; O 0.82 2.59 -0.38; O -1.61 0.99 -2.16; O 1.98 -0.61 2.03; Ga -0.71 2.46 -1.41; O -0.49 -2.85 -0.84; O 0.27 1.87 2.48; O -2.41 -0.43 2.05; Ga 2.85 -1.53 0.70", "imaginary_wavenumber_cm⁻¹": 76}, "end": {"hydrogen_is": "H on metal", "hydrogen": [{"nearest_O_Å": 2.599, "its_metals": "In at 1.78 Å (4 O), In at 2.06 Å (6 O)", "Bader_charge_e": -0.42}]}, "end_over_the_start_eV": {"r²SCAN": 0.29, "HSE06": 0.39, "DD-PBE0": 0.41, "HISS": 0.51, "HSE06, relaxed": 0.39}, "barrier_eV": {"r²SCAN": 0.58, "HSE06": 0.62, "DD-PBE0": 0.64, "HISS": 0.71, "HSE06, relaxed": 0.64}, "barrier's_range_across_methods": {"eV": 0.13, "percent_of_their_mean": 20}, "zero-point_change_eV": -0.02, "rates": {"100 °C": {"prefactor_THz": 18.0, "log10_of_the_rate_per_second": {"r²SCAN": 5.4, "HSE06": 4.8, "DD-PBE0": 4.6, "HISS": 3.7, "HSE06, relaxed": 4.6}, "range_in_decades": 1.7, "H's_rate_over_D's": 0.9}, "250 °C": {"prefactor_THz": 19.0, "log10_of_the_rate_per_second": {"r²SCAN": 7.7, "HSE06": 7.3, "DD-PBE0": 7.1, "HISS": 6.4, "HSE06, relaxed": 7.1}, "range_in_decades": 1.2, "H's_rate_over_D's": 0.9}, "400 °C": {"prefactor_THz": 20.0, "log10_of_the_rate_per_second": {"r²SCAN": 8.9, "HSE06": 8.6, "DD-PBE0": 8.5, "HISS": 8.0, "HSE06, relaxed": 8.5}, "range_in_decades": 1.0, "H's_rate_over_D's": 1.0}}}, {"hop": "H moves among the metals", "saddles_on_the_way": 1, "H_moves_Å": [3.14], "film's_change": {"furthest_move": "O by 0.73 Å", "move_over_0.5_Å": "2 O and 1 Ga", "bonds_broken": "1 In–O", "bonds_made": "2 In–O"}, "saddle": {"its_unstable_mode_moves_most": "H", "hydrogen": [{"nearest_O_Å": 2.387, "its_metals": "In at 1.74 Å (4 O), In at 1.90 Å (6 O)", "Bader_charge_e": -0.4}], "atoms_within_3.5_Å_of_the_moving_H_xyz": "H 0.00 0.00 0.00; In -0.28 1.71 0.06; In 0.73 -1.70 0.40; O 0.65 -0.48 2.25; O -1.19 -1.96 -0.77; O -1.61 1.08 -1.53; O 2.65 -0.46 -0.19; O 1.54 2.41 -0.65; In -2.91 -0.53 -1.01; O -0.01 2.39 2.08; Ga 2.93 1.35 -0.02; O 0.44 -0.44 -3.17; Ga -0.92 -1.17 3.01; O -0.88 -2.68 1.85; O 1.27 -2.79 -1.43", "imaginary_wavenumber_cm⁻¹": 171}, "end": {"hydrogen_is": "H on metal", "hydrogen": [{"nearest_O_Å": 2.496, "its_metals": "In at 1.84 Å (5 O), In at 2.05 Å (5 O)", "Bader_charge_e": -0.43}]}, "end_over_the_start_eV": {"r²SCAN": 0.31, "HSE06": 0.36, "DD-PBE0": 0.37, "HISS": 0.44, "HSE06, relaxed": 0.36}, "barrier_eV": {"r²SCAN": 0.75, "HSE06": 0.88, "DD-PBE0": 0.91, "HISS": 1.08, "HSE06, relaxed": 0.88}, "barrier's_range_across_methods": {"eV": 0.34, "percent_of_their_mean": 37}, "zero-point_change_eV": -0.07, "rates": {"100 °C": {"prefactor_THz": 55.0, "log10_of_the_rate_per_second": {"r²SCAN": 3.7, "HSE06": 1.8, "DD-PBE0": 1.4, "HISS": -0.9, "HSE06, relaxed": 1.8}, "range_in_decades": 4.5, "H's_rate_over_D's": 1.0}, "250 °C": {"prefactor_THz": 47.0, "log10_of_the_rate_per_second": {"r²SCAN": 6.5, "HSE06": 5.2, "DD-PBE0": 4.9, "HISS": 3.2, "HSE06, relaxed": 5.2}, "range_in_decades": 3.2, "H's_rate_over_D's": 1.1}, "400 °C": {"prefactor_THz": 45.0, "log10_of_the_rate_per_second": {"r²SCAN": 8.1, "HSE06": 7.0, "DD-PBE0": 6.8, "HISS": 5.6, "HSE06, relaxed": 7.0}, "range_in_decades": 2.5, "H's_rate_over_D's": 1.1}}}]}], "note_on_the_runs": "A run of rough relaxations has up to four, with the time of all and the steps of the longest.", "run_times": ["rough r²SCAN relaxations of a search, in our DFT code, 21 runs (181 atoms): 124 to 681 s each on 8 vCPUs (AMD EPYC).", "rough r²SCAN bands, with their saddles and descents, in our DFT code, 88 runs (181 atoms): 184 to 2,500 s each on 8 vCPUs (AMD EPYC, Intel Xeon).", "r²SCAN saddle search and single point, in our DFT code, 6 runs (181 atoms): 349 to 1,528 s each on 8 vCPUs (AMD EPYC, Intel Xeon).", "single points in HSE06, DD-PBE0, HISS, with the search for lower states, in our DFT code, 10 runs (181 atoms): 40 to 63 s each on one H200.", "HSE06 saddle search and single point, in our DFT code, 5 runs (181 atoms): 28 to 74 s each on one H200.", "r²SCAN relaxation and single point, in our DFT code, 5 runs (181 atoms): 267 to 363 s each on 8 vCPUs (AMD EPYC).", "HSE06 relaxation and single point, in our DFT code, 5 runs (181 atoms): 21 to 28 s each on one H200.", "the whole cell's rough r²SCAN force constants, by finite differences, in our DFT code, 7 runs (181 atoms): 177 to 215 s each on one H200."]}